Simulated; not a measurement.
{"series": "The In–Mg system (further candidates)", "what_changes": "the structure, and the share of Mg where the formulas differ", "about": "These values are gathered from the members' own records, and the series may have further members that aren't given here. A pair of members is compared in the methods that have both. The methods disagree on it if two put it in opposite orders, each by more than any stated margin, and it's otherwise too close to tell if one is within that margin. Signs are counted likewise. A percentage is null where the mean size is within the margin. Agreement between methods doesn't show that they're right.", "quantities": [{"quantity": "the mean ρλ at 295 K, in 1e-16 Ω m²", "methods_and_checks": ["Plane-wave PAW DFT, on perfect crystals, each at its functional's own 0 K lattice."], "members": [{"member": "MgIn3 (space group Pm-3m)", "r²SCAN": 9.69, "PBEsol": 9.31, "RPBE": 9.84, "r²SCAN with spin–orbit coupling": 9.81, "LAK": 9.45, "TASK": 10.3, "HSE06": 9.44}, {"member": "MgIn (space group P4/mmm)", "r²SCAN": 8.07, "PBEsol": 7.73, "RPBE": 8.01, "r²SCAN with spin–orbit coupling": 8.21, "LAK": 8.1, "TASK": 9.26, "HSE06": 7.94}, {"member": "Mg3In (space group Pm-3m)", "r²SCAN": 9.65, "PBEsol": 9.02, "RPBE": 9.13, "r²SCAN with spin–orbit coupling": 9.83, "LAK": 9.57, "TASK": 11.2, "HSE06": 9.33}], "agreement": {"margin": 0.05, "all methods": {"on_each_member's_sign": {"agree": 3, "disagree": 0}, "on_each_pair's_order": {"agree": 2, "disagree": 1}}, "PBEsol against r²SCAN": {"on_each_member's_sign": {"agree": 3, "disagree": 0}, "on_each_pair's_order": {"agree": 2, "disagree": 0, "too_close_to_tell": 1}, "mean_difference": -0.45, "mean_absolute_difference_as_percent_of_the_mean_size": 4.9, "mean_absolute_difference_in_changes_between_members_as_percent_of_their_mean_size": 17.9}, "RPBE against r²SCAN": {"on_each_member's_sign": {"agree": 3, "disagree": 0}, "on_each_pair's_order": {"agree": 2, "disagree": 0, "too_close_to_tell": 1}, "mean_difference": -0.143, "mean_absolute_difference_as_percent_of_the_mean_size": 2.7, "mean_absolute_difference_in_changes_between_members_as_percent_of_their_mean_size": 41.4}, "r²SCAN with spin–orbit coupling against r²SCAN": {"on_each_member's_sign": {"agree": 3, "disagree": 0}, "on_each_pair's_order": {"agree": 2, "disagree": 0, "too_close_to_tell": 1}, "mean_difference": 0.147, "mean_absolute_difference_as_percent_of_the_mean_size": 1.6, "mean_absolute_difference_in_changes_between_members_as_percent_of_their_mean_size": 3.7}, "LAK against r²SCAN": {"on_each_member's_sign": {"agree": 3, "disagree": 0}, "on_each_pair's_order": {"agree": 2, "disagree": 0, "too_close_to_tell": 1}, "mean_difference": -0.0967, "mean_absolute_difference_as_percent_of_the_mean_size": 1.3, "mean_absolute_difference_in_changes_between_members_as_percent_of_their_mean_size": 16.7}, "TASK against r²SCAN": {"on_each_member's_sign": {"agree": 3, "disagree": 0}, "on_each_pair's_order": {"agree": 2, "disagree": 0, "too_close_to_tell": 1}, "mean_difference": 1.12, "mean_absolute_difference_as_percent_of_the_mean_size": 12.2, "mean_absolute_difference_in_changes_between_members_as_percent_of_their_mean_size": 58.0}, "HSE06 against r²SCAN": {"on_each_member's_sign": {"agree": 3, "disagree": 0}, "on_each_pair's_order": {"agree": 2, "disagree": 0, "too_close_to_tell": 1}, "mean_difference": -0.233, "mean_absolute_difference_as_percent_of_the_mean_size": 2.6, "mean_absolute_difference_in_changes_between_members_as_percent_of_their_mean_size": 11.7}}}, {"quantity": "the bulk's mean phonon-limited resistivity at 295 K, in µΩ cm", "methods_and_checks": ["Plane-wave PAW DFT, on perfect crystals, each at its functional's own 0 K lattice. The linearised Boltzmann equation was solved with harmonic phonons and their couplings from density-functional perturbation theory. It leaves out thermal expansion, anharmonicity, defects, and scattering by other electrons or by spins. A mean resistivity is that of the mean conductivity. A mean free path is the Fermi surface's ρλ over the resistivity, unless it's weighted by the current. This method missed its lab check. At room temperature the main method differed from the measured phonon-limited resistivities of 10 compounds by a factor of 1.6 on average (7 too low). Studies of one compound can differ by 70%. It differed from 16 less certain values, most of which include defects' resistance, by a factor of 1.9 on average (15 too low)."], "members": [{"member": "MgIn3 (space group Pm-3m)", "r²SCAN": 8.05, "PBEsol": 7.4, "RPBE": 9.49, "r²SCAN with spin–orbit coupling": 8.28}, {"member": "MgIn (space group P4/mmm)", "r²SCAN": 5.32, "PBEsol": 5.13, "RPBE": 6.11, "r²SCAN with spin–orbit coupling": 5.61}, {"member": "Mg3In (space group Pm-3m)", "r²SCAN": 6.12, "PBEsol": 5.86, "RPBE": 6.25, "r²SCAN with spin–orbit coupling": 6.35}], "agreement": {"margin": 0.05, "all methods": {"on_each_member's_sign": {"agree": 3, "disagree": 0}, "on_each_pair's_order": {"agree": 3, "disagree": 0}}, "PBEsol against r²SCAN": {"on_each_member's_sign": {"agree": 3, "disagree": 0}, "on_each_pair's_order": {"agree": 3, "disagree": 0}, "mean_difference": -0.367, "mean_absolute_difference_as_percent_of_the_mean_size": 5.6, "mean_absolute_difference_in_changes_between_members_as_percent_of_their_mean_size": 16.8}, "RPBE against r²SCAN": {"on_each_member's_sign": {"agree": 3, "disagree": 0}, "on_each_pair's_order": {"agree": 3, "disagree": 0}, "mean_difference": 0.787, "mean_absolute_difference_as_percent_of_the_mean_size": 12.1, "mean_absolute_difference_in_changes_between_members_as_percent_of_their_mean_size": 48.0}, "r²SCAN with spin–orbit coupling against r²SCAN": {"on_each_member's_sign": {"agree": 3, "disagree": 0}, "on_each_pair's_order": {"agree": 3, "disagree": 0}, "mean_difference": 0.25, "mean_absolute_difference_as_percent_of_the_mean_size": 3.8, "mean_absolute_difference_in_changes_between_members_as_percent_of_their_mean_size": 2.2}}}, {"quantity": "the mean resistivity of a 10 nm square line with diffuse walls at 295 K, in µΩ cm", "methods_and_checks": ["Plane-wave PAW DFT, on perfect crystals, each at its functional's own 0 K lattice. Each film or square line is a flawless single crystal at 295 K, with the bulk's bands, and with walls that are assumed to scatter every electron diffusely. Grain boundaries, liners, surface states and confinement are left out, so the narrowest widths only show that model's limit. It's solved in the relaxation-time approximation, in which each state takes the transport time of the nearest patch of the Fermi surface in the bulk's full Boltzmann solution for scattering by phonons. A mean is over 192 evenly spread orientations, as for long grains in series. This model passed its lab check on elemental metals' films. With diffuse faces the main method differed from 16 measured rises in resistivity of thin single-crystal films, of 6 elemental metals and nearly all from one laboratory, by 39% on average (12 too low), where our limit for passing is 50%, and gave about half of the one magnet's. It differed from 12 less certain values by a factor of 1.5 on average. An earlier study of this model missed a stricter limit on more films. Lines are unchecked. No compound has a firm check."], "members": [{"member": "MgIn3 (space group Pm-3m)", "r²SCAN": 17.4, "PBEsol": 16.4, "RPBE": 18.9, "r²SCAN with spin–orbit coupling": 17.8}, {"member": "MgIn (space group P4/mmm)", "r²SCAN": 13.7, "PBEsol": 13.1, "RPBE": 14.3, "r²SCAN with spin–orbit coupling": 14.1}, {"member": "Mg3In (space group Pm-3m)", "r²SCAN": 15.6, "PBEsol": 14.7, "RPBE": 15.1, "r²SCAN with spin–orbit coupling": 16.0}], "agreement": {"margin": 0.2, "all methods": {"on_each_member's_sign": {"agree": 3, "disagree": 0}, "on_each_pair's_order": {"agree": 3, "disagree": 0}}, "PBEsol against r²SCAN": {"on_each_member's_sign": {"agree": 3, "disagree": 0}, "on_each_pair's_order": {"agree": 3, "disagree": 0}, "mean_difference": -0.833, "mean_absolute_difference_as_percent_of_the_mean_size": 5.4, "mean_absolute_difference_in_changes_between_members_as_percent_of_their_mean_size": 10.8}, "RPBE against r²SCAN": {"on_each_member's_sign": {"agree": 3, "disagree": 0}, "on_each_pair's_order": {"agree": 3, "disagree": 0}, "mean_difference": 0.533, "mean_absolute_difference_as_percent_of_the_mean_size": 5.6, "mean_absolute_difference_in_changes_between_members_as_percent_of_their_mean_size": 54.1}, "r²SCAN with spin–orbit coupling against r²SCAN": {"on_each_member's_sign": {"agree": 3, "disagree": 0}, "on_each_pair's_order": {"agree": 3, "disagree": 0}, "mean_difference": 0.4, "mean_absolute_difference_as_percent_of_the_mean_size": 2.6, "mean_absolute_difference_in_changes_between_members_as_percent_of_their_mean_size": 0.0}}}]}